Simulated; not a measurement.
{"formula": "NbPtAl", "space_group": "P6_3/mmc", "property": "optical response and colour of a metal", "method": {"name": "r²SCAN", "program": "dft", "known_error": "In our tests on 21 metals, its reflectance near 633 nm missed the measured one by 4 percentage points in the median, but by 19 to 28 in copper, TiN and AuAl₂, and in an earlier test by 38 in VN."}, "notes": ["The spectrum is that of independent particles, without local fields or spin–orbit coupling. The free electrons' damping isn't calculated, but taken as 0.1 eV. The transitions between bands are smeared by 0.1 eV, and their lifetimes, which would smooth peaks and dips, are left out.", "A reflectance is a flat surface's at normal incidence, and the colour is that of its mirror reflection in daylight. They and ε are means over polarisations. The film is free-standing and has that mean ε, and the sunlight is AM1.5G. The sphere is far smaller than the wavelength, and a value for a range is a mean over photon energy.", "The lowest plasmon is taken as the first energy at which ε₁ rises through zero with an ε₂ under 2, or under 5 if that zero is sharp. The strongest peak of energy loss can lie far higher. Over 8 eV ε₁ often grazes zero, so the plasmon can be many eV wide, and another zero could have counted. Its energy hasn't been tested against measurement."], "structure": {"cell": {"a": 4.478, "c": 5.457}, "sites": [["Nb", "2a", 0, 0, 0], ["Pt", "2c", "1/3", "2/3", 0.25], ["Al", "2d", "1/3", "2/3", 0.75]], "relaxed_in": "r²SCAN", "starting_structure": "a calculated one from the Alexandria database"}, "values": {"unscreened_plasma_energy_of_free_electrons_eV": 5.34, "least_unscreened_plasma_energy_over_polarisations_eV": 4.02, "polarisation_of_plasmon_and_onset": "along c", "lowest_plasmon_eV": 19.21, "interband_onset_eV": null, "reflectance_percent": {"450 nm": 57, "550 nm": 62, "633 nm": 63, "650 nm": 63}, "permittivity_at_633_nm": {"ε1": -6.3, "ε2": 25}, "interband_ε2": {"0.5 eV": 70, "0.75 eV": 44, "1 eV": 47, "1.25 eV": 36, "1.5 eV": 29, "2 eV": 24, "3 eV": 11, "5 eV": 14}, "plasmonic_quality_−ε1/ε2_at_633_nm": 0.25, "colour_CIELAB": {"L*": 83, "a*": -1, "b*": 4, "C*": 4}, "sunlight_absorbed_by_an_opaque_piece_percent": 35, "daylight_through_a_10_nm_film_percent": 20, "width_of_hyperbolic_range_eV": 0.0, "absorption_of_a_small_sphere_in_water_um2_per_um3": {"400 to 700 nm": 14, "700 to 1350 nm": 4.0}, "mean_interband_ε2_from_800_to_2500_nm": 43}, "ground_state": {"method": "r²SCAN", "program": "dft", "energy_above_hull_meV_per_atom": 58, "magnetic_order": "none"}, "notes_on_the_results": {"notes": ["The free electrons' plasma energy is 5.34 eV (4.0 across c and 7.3 along c). The plasmon is given for light polarised along c, where the crystal conducts best. That polarisation's ε₁ first rises through zero at 3.90 eV, but with an ε₂ of 6.6 that is too damped to count as a plasmon. The lowest zero that is sharp, or has little loss, is the plasmon at 19.21 eV.", "Up to 8 eV, the mean ε₂ of the transitions between bands has a local peak of 15 at 5.1 eV. For light polarised along c, the ε₂ of the transitions between bands is already over 1 at 0.3 eV, the lowest energy that is looked at, so no onset is given. A clear window, in which it stays under 1 just above the plasmon, is looked for only where the plasmon lies under 5 eV.", "At 633 nm, by axis, ε is 1.1 + 26i across c and −21 + 24i along c. Depending on the polarisation, it reflects 57% across c and 75% along c, a contrast of 18 points.", "Between 0.5 and 5 eV, a small sphere of it in water absorbs with its most prominent peak at 4.24 eV, where its cross-section for each volume is 46 μm² per μm³ and ε is −0.69 + 6.3i for the polarisation that absorbs most. The sphere's plasmon needs ε₁ near −3.5 and a small ε₂.", "From 3.12 eV to 3.65 eV, ε₁ is negative for one polarisation and positive for another, and that is the widest of several such stretches. But to count as hyperbolic it has to be larger in size than ε₂ in both, and no such range is 0.05 eV wide. Within that stretch it comes nearest at 3.44 eV, where ε is 2.0 + 12i across c and −4.6 + 5.6i along c."]}, "run_times": {"this_property": ["r²SCAN single point with independent-particle optics (6 atoms, 800 k-points, 85 bands, k·p interpolation between the k-points): 70 s on 4 vCPUs (AMD EPYC)."]}}